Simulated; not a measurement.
{"formula": "Mn3Sn", "space_group": "Cmcm", "property": "the elastic constants, and the bulk, shear and Young's moduli", "method": {"name": "small strains, starting from the crystal as relaxed in r²SCAN+rVV10", "program": "our DFT code", "run_in": "r²SCAN+rVV10", "as_run": ["Our DFT code strained the relaxed crystal, in r²SCAN+rVV10."], "by_quantity": ["elastic constant C₁₁, elastic constant C₁₂, elastic constant C₁₃, elastic constant C₃₃, elastic constant C₄₄, elastic constant C₆₆: r²SCAN+rVV10; in the listed cell's axes, as a mean over any domains of the calculated Cmcm structure"], "in_general": "The cell is strained slightly along each independent direction, its atoms are relaxed, and the elastic constants are read from the stresses, in the ground state's own method and magnetic order. The moduli are Hill's means for a dense polycrystal at 0 K. They say how a perfect crystal gives at first, and nothing of when it yields or breaks. Our DFT code, VASP or ABINIT gives the forces and stresses, and our own scripts fit the constants to them. Outside our DFT code they also relax the atoms, and they correct VASP's stress for its cutoff.", "caveats": ["Real crystals have a little extra Mn on the Sn sites. This is the ideal Mn₃Sn."]}, "notes": ["Our DFT code strained the relaxed crystal, in r²SCAN+rVV10."], "values": {"bulk_modulus_in_GPa": 74, "shear_modulus_in_GPa": 43, "Young's_modulus_in_GPa": 108}, "structure": {"cell": {"a": 5.708, "b": 9.842, "c": 4.642}, "sites": [["Mn", "4c", 0, 0.1491, 0.25], ["Mn", "8g", 0.2484, 0.9129, 0.25], ["Sn", "4c", 0, 0.6687, 0.25]], "relaxed_in": "r²SCAN+rVV10", "starting_structure": "a measured one from the Crystallography Open Database"}, "notes_on_the_results": {"notes": ["Elastic constants in GPa (atoms relaxed under strains of about 2%, x along a and y in the plane of a and b): C₁₁ = 127, C₁₂ = 41.7, C₁₃ = 45.0, C₂₂ = 131, C₂₃ = 40.0, C₃₃ = 153, C₄₄ = 36.4, C₅₅ = 41.2, C₆₆ = 43.7.", "A polycrystal, by Hill's mean: bulk modulus 73.6 GPa, shear modulus 43.0 GPa, Young's modulus 108 GPa, Poisson's ratio 0.26."]}, "run_times": {"this_calculation": ["Our DFT code, r²SCAN+rVV10 relaxation in a fixed cell for the elastic constants, 7 runs (16 atoms, 858 k-points, spin-polarised): from 3.7 min (3 steps) to 28 min (4 steps) on 16 vCPUs, summing to 1.7 h."]}}